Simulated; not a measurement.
{"formula": "C14H11F2N3S", "space_group": "P-1", "property": "spin–orbit splittings at the band edges", "method": {"name": "r²SCAN with spin–orbit coupling", "program": "dft", "known_error": "In our tests on 11 semiconductors with no atom heavier than tellurium, r²SCAN's split-off energies were typically 5% under the measured ones (in Carrier and Wei, arXiv:cond-mat/0403409), while its gaps are usually too narrow, and its spin splittings have had only one test against measurement (Sakano et al., arXiv:1205.3005)."}, "notes": ["The bands, and so the gap, were made self-consistent with spin–orbit coupling, with no atom moved.", "The crystal has an inversion, which with time reversal keeps every level twofold, so no band's spins are split.", "Coordinates of k are in the reciprocal axes of the conventional cell.", "The remaining notes are on the crystal's structure and ground state.", "In a crystal of molecules, the gap in r²SCAN+rVV10 was typically 35 to 45% narrower than by G₀W₀ in our tests."], "caution": "The crystal's structure or ground state is in some doubt; see the notes after the results.", "structure": {"cell": {"a": 7.195, "b": 8.709, "c": 10.876, "alpha": 104.57, "beta": 91.94, "gamma": 110.22}, "sites": [["C", "2i", 0.0247, 0.3029, 0.3654], ["C", "2i", 0.0471, 0.8152, 0.4535], ["C", "2i", 0.0753, 0.3025, 0.4903], ["C", "2i", 0.1581, 0.8182, 0.6989], ["C", "2i", 0.1605, 0.4212, 0.2977], ["C", "2i", 0.2232, 0.9349, 0.5249], ["C", "2i", 0.2313, 0.4855, 0.0347], ["C", "2i", 0.2326, 0.639, 0.1169], ["C", "2i", 0.2425, 0.3468, 0.0742], ["C", "2i", 0.2484, 0.483, 0.9055], ["C", "2i", 0.2853, 0.9386, 0.6479], ["C", "2i", 0.3009, 0.1894, 0.2075], ["C", "2i", 0.2689, 0.0631, 0.0771], ["C", "2i", 0.3458, 0.5566, 0.3832], ["H", "2i", 0.0069, 0.8135, 0.3563], ["H", "2i", 0.0725, 0.4809, 0.2569], ["H", "2i", 0.2133, 0.3953, 0.5466], ["H", "2i", 0.1204, 0.9639, 0.0555], ["H", "2i", 0.2231, 0.1274, 0.2762], ["H", "2i", 0.3051, 0.631, 0.4671], ["H", "2i", 0.4268, 0.0307, 0.701], ["H", "2i", 0.3795, 0.0034, 0.0678], ["H", "2i", 0.4602, 0.2542, 0.2441], ["H", "2i", 0.4423, 0.4973, 0.4147], ["H", "2i", 0.4308, 0.6429, 0.3309], ["N", "2i", 0.2198, 0.3165, 0.1879], ["N", "2i", 0.2382, 0.7693, 0.1816], ["N", "2i", 0.2658, 0.4828, 0.7996], ["S", "2i", 0.2977, 0.19, 0.9643], ["F", "2i", 0.2144, 0.821, 0.8198], ["F", "2i", 0.3403, 0.0537, 0.4737]], "relaxed_in": "r²SCAN+rVV10", "starting_structure": "a measured one from the Crystallography Open Database"}, "values": {"r²SCAN_gap_without_the_coupling_eV": 3.51, "r²SCAN_gap_with_the_coupling_eV": 3.51, "valence_top_at": "near k = (0.32, −0.21, 0)", "conduction_bottom_at": "zone-boundary point k = (0, 0, 0.5)", "valence_spin_splitting_meV": 0, "valence_spin_splitting_coefficient_α_eV_Å": 0, "conduction_spin_splitting_meV": 0, "conduction_spin_splitting_coefficient_α_eV_Å": 0}, "ground_state": {"method": "r²SCAN+rVV10", "program": "dft", "energy_above_hull_meV_per_atom": 334, "magnetic_order": "none"}, "notes_on_the_results": {"notes": ["Without the coupling, neither edge is a threefold level that lies clear of the other bands, so no split-off energy is given.", "The remaining notes are on the crystal's structure and ground state.", "Its volume ends 8% smaller and its cell's a ends 6% shorter than in the measured structure from which it began. The calculation leaves out thermal and zero-point expansion."]}, "run_times": {"this_property": ["r²SCAN single point, 2 runs (62 atoms): 15 s (24 k-points) and 18 s (72 k-points) on 16 vCPUs.", "r²SCAN single point with band energies, 2 runs (62 atoms, 24 k-points): 13 s (bands at 22 k-points) and 35 s (bands at 95 k-points) on 16 vCPUs (AMD EPYC).", "r²SCAN+SOC single point with band energies (62 atoms, 24 k-points, with a search for the band edges over many further k-points): 24 s on 16 vCPUs (AMD EPYC).", "Together these used 28 vCPU-minutes."]}}